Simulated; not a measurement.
{"formula": "Bi2In2Se5", "space_group": "P-3m1", "property": "relaxed structure and formation energy", "method": {"name": "r²SCAN+rVV10", "program": "dft", "known_error": "On layered crystals in our tests, it missed measured formation enthalpies by 0.08 eV per atom and volumes by 1.9% on average. Its competing phases and elements may have used any of our builds. Put on one zero, their energies agreed within 0.13 meV per atom in nine of ten, but about one magnetic run in fifty ended in another state."}, "notes": ["A learned potential took the relaxation's first steps, and DFT finished it. No distortion of lower symmetry was looked for, except any that an order of spins or orbitals brings, so the crystal may be unstable against one.", "The hull is built from a list of measured and predicted phases of these elements, in the same method. Most of those were relaxed by a learned potential and then loosely by DFT, which in a few left the potential's cell as it was.", "Without spin–orbit coupling, which lowers free atoms of Tl, Pb, Bi and Po, the cohesive energy is too high.", "The states at the Fermi level are averaged over about 0.1 eV.", "A label such as Se1 counts that element's sites, in the structure's order.", "The formation energy is relative to rhombohedral Bi, fcc In and trigonal Se.", "Our list of phases has no other structure of this formula, so none was compared."], "values": {"formation_energy_eV_per_atom": -0.485, "energy_above_hull_meV_per_atom": 59, "cohesive_energy_eV_per_atom": 3.14, "band_gap_eV": 0.0, "states_at_fermi_level_per_eV_per_atom": 0.16, "unenhanced_sommerfeld_coefficient_mJ_per_K2_per_mol_of_atoms": 0.38, "density_g_per_cm3": 7.09, "volume_Å3_per_atom": 27.14, "magnetic_order": "none", "formation_energy_with_spin_orbit_eV_per_atom": -0.436, "band_gap_with_spin_orbit_eV": 0.0, "states_at_fermi_level_with_spin_orbit_per_eV_per_atom": 0.21, "dimensions_of_bonding": 2, "is_polar": false, "nearest_neighbours_Å": {"Bi–Se": 2.85, "In–Se": 2.91}, "neighbours": {"Bi": "6 Se (3 at 2.85 and 3 at 3.11 Å) [BiSe₆ octahedron, angles 84 to 94°]", "In": "6 Se at 2.91 Å [InSe₆ octahedron]", "Se1": "6 In at 2.91 Å", "Se2": "3 Bi at 2.85 Å", "Se3": "3 In at 2.91 Å and 3 Bi at 3.11 Å"}, "lowest_mixture_of_other_formulas": [{"formula": "BiIn2Se4", "space_group": "P4/nnc", "share_of_atoms": 0.667, "formation_energy_eV_per_atom": -0.594, "structure_is_by_analogy": true}, {"formula": "Bi2Se3", "space_group": "R-3m", "share_of_atoms": 0.238, "formation_energy_eV_per_atom": -0.439, "structure_is_from": "the Materials Project"}, {"formula": "BiInSe", "space_group": "Pnma", "share_of_atoms": 0.095, "formation_energy_eV_per_atom": -0.452, "structure_is_by_analogy": true}], "energy_above_that_mixture_meV_per_atom": 59}, "structure": {"cell": {"a": 4.157, "c": 16.326}, "sites": [["Bi", "2c", 0, 0, 0.322], ["In", "2d", "1/3", "2/3", 0.1005], ["Se", "1a", 0, 0, 0], ["Se", "2d", "1/3", "2/3", 0.4157], ["Se", "2d", "1/3", "2/3", 0.799]], "relaxed_in": "r²SCAN+rVV10", "before_relaxation": {"source": "a calculated one from the Alexandria database", "space_group": "P-3m1", "cell": {"a": 4.21, "c": 16.888}, "sites": [["Bi", "2c", 0, 0, 0.3161], ["In", "2d", "1/3", "2/3", 0.0995], ["Se", "1a", 0, 0, 0], ["Se", "2d", "1/3", "2/3", 0.4069], ["Se", "2d", "1/3", "2/3", 0.8015]]}}, "notes_on_the_results": {"notes": ["The values with spin–orbit coupling rest on a further run, with no atom moved. All the others leave it out. In our tests on four compounds of Pb, formation energies lay 0.12 eV per atom below measured enthalpies on average without the coupling, and 0.03 below with it. The coupling's change in the states at the Fermi level is only rough, above all near a band's edge, since its tetrahedra aren't corrected for the bands' curvature.", "Through its 6 Se, Bi shares edges with 6 Bi and 3 In, and corners with 3 In. Through its 6 Se, In shares edges with 3 Bi and 9 In, and corners with 3 Bi and 3 In (In–Se–In 180°).", "The strongest bonds, judged by their lengths, form layers, and the shortest contact between those is Se–Se at 3.65 Å.", "No moments survive from a start with parallel spins.", "It has no gap, as the valence and conduction bands overlap, by at least 0.42 eV.", "With spin–orbit coupling it has no gap, as the valence and conduction bands overlap by at least 0.52 eV. Without it there is none, as they overlap by at least 0.42 eV. The two overlaps come from different k-points, so a change in them needn't all be the coupling's."]}, "run_times": {"relaxation_and_ground_state": ["The learned potential PET-MAD, first guess at the structure, which DFT may not use (9 atoms): 13 s on 4 vCPUs (AMD EPYC).", "r²SCAN+rVV10 single point, 3 runs (9 atoms): from 6 s (225 k-points, light settings) to 13 s (225 k-points, spin-polarised, light settings) on 4 vCPUs (AMD EPYC), summing to 26 s.", "r²SCAN+rVV10 relaxation (9 atoms, 225 k-points, 6 steps): 47 s on 4 vCPUs (Intel Xeon Platinum 8488C).", "r²SCAN+rVV10 relaxation (9 atoms, 441 k-points, 4 steps): 8 s on 16 vCPUs (AMD EPYC).", "r²SCAN+rVV10 single point with band energies, 4 runs (9 atoms, 225 k-points): from 13 s (bands at 35 k-points) to 2.3 min (bands at 401 k-points) on 4 vCPUs, summing to 3.2 min.", "r²SCAN+rVV10 single point with density of states (9 atoms, 98 k-points, 784-point k-mesh for the density of states): 22 s on 4 vCPUs (Intel Xeon Platinum 8488C).", "r²SCAN+rVV10+SOC single point with density of states (9 atoms, 98 k-points, 784-point k-mesh for the density of states): 68 s on 4 vCPUs (Intel Xeon 6975P-C).", "r²SCAN+rVV10+SOC single point with band energies (9 atoms, 98 k-points, bands at 11 k-points): 40 s on 4 vCPUs (Intel Xeon Platinum 8259CL).", "Together these used 29 vCPU-minutes."]}}